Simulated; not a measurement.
{"formula": "Y7Ta3O18", "space_group": "P-1", "property": "orbital make-up of the electronic states", "method": {"name": "r²SCAN, with Löwdin's projections of the states", "program": "our DFT code", "known_error": "In our tests on 61 crystals, our DFT code and VASP agreed within 0.05 eV on a centre and 1 point on a share nine times in ten, but another choice of orbitals often changes a share by 10 to 60% of itself, and typically moves a centre by 0.1 eV, or by 0.3 for an early metal's d and 0.7 for a metal's p."}, "notes": ["Our DFT code projects the states on free atoms' orbitals, made orthogonal by Löwdin's method, and our own script averages over energy, so counts and shares are approximate.", "A shell's centre is the mean energy of the middle 80% of its filled states, over all its element's atoms, and its marks are the means around their 10% and 90% points. Its count includes its share of the bonds, so a formally empty shell has one too.", "What a shell has below the lowest energy that is counted, as in the 2s bands of N, O and F, is left out, so its count can be short.", "Energies are from the valence-band top, and states are counted down to −12 eV. A shell may have gaps between its marks, so its centre is a mean and needn't be a level. Weight in a distant band can pull a mark far out, and the centre too.", "The shares of the highest filled and the lowest empty state are means over any states that are degenerate with them. Those within 0.3 eV can differ, since a flatter band nearby can outweigh that state.", "The rest of the states lies in shells that aren't named, such as most elements' outer s, or in no orbital, as between the atoms. Most metals' empty p shells aren't projected on, so their neighbours' counts and shares take in part of that weight.", "The d shell of Y is wide enough to take in part of the neighbours' states, so its weight in the filled states can be too high.", "These states are calculated without spin–orbit coupling, which would split Ta 5d.", "The remaining notes are on the crystal's structure and ground state.", "In a wide-gap oxide of Ti, V, Nb, Ta, Mo or W, the gap in r²SCAN is typically 0 to 15% below the measured edge of absorption, by our tests."], "values": {"filled_shells": {"Y 4d": {"electrons_per_atom": 1.1, "centre_eV": -2.6, "lower_mark_eV": -4.3, "upper_mark_eV": -1.1}, "Ta 5d": {"electrons_per_atom": 2.3, "centre_eV": -3.98, "lower_mark_eV": -5.4, "upper_mark_eV": -1.9}, "O 2p": {"electrons_per_atom": 4.9, "centre_eV": -2.2, "lower_mark_eV": -4.4, "upper_mark_eV": -0.6}}, "shares_within_0.3_eV_of_the_valence_band_top_percent": {"O 2p": 95, "Y 4d": 2, "Ta 5d": 1, "the rest": 2}, "shares_within_0.3_eV_of_the_conduction_band_bottom_percent": {"Ta 5d": 80, "O 2p": 13, "Y 4d": 5, "the rest": 2}, "shares_of_the_highest_filled_state_percent": {"O 2p": 96, "Y 4d": 1, "the rest": 2}, "shares_of_the_lowest_empty_state_percent": {"Ta 5d": 83, "O 2p": 9, "Y 4d": 7, "the rest": 2}}, "structure": {"cell": {"a": 6.388, "b": 6.382, "c": 18.588, "alpha": 89.93, "beta": 90.02, "gamma": 70.53}, "sites": [["Y", "1a", 0, 0, 0], ["Y", "1g", 0, 0.5, 0.5], ["Y", "2i", -0.0052, 0.0098, 0.3945], ["Y", "2i", -0.0179, 0.017, 0.8012], ["Y", "2i", 0.0316, 0.5038, 0.3015], ["Y", "2i", 0.0347, 0.5016, 0.899], ["Y", "2i", 0.5005, 0.9641, 0.0996], ["Y", "2i", 0.4966, 0.9685, 0.7002], ["Ta", "1e", 0.5, 0.5, 0], ["Ta", "1f", 0.5, 0, 0.5], ["Ta", "2i", 0.4977, 0.5009, 0.4113], ["Ta", "2i", 0.5017, 0.4967, 0.2039], ["O", "2i", 0.1305, 0.1296, 0.0992], ["O", "2i", 0.1301, 0.1282, 0.7052], ["O", "2i", 0.1398, 0.138, 0.3019], ["O", "2i", 0.1362, 0.1375, 0.899], ["O", "2i", 0.1567, 0.623, 0.4061], ["O", "2i", 0.1708, 0.1119, 0.4907], ["O", "2i", 0.1751, 0.5735, 0.1905], ["O", "2i", 0.178, 0.5706, 0.013], ["O", "2i", 0.1797, 0.5715, 0.7854], ["O", "2i", 0.1762, 0.5826, 0.606], ["O", "2i", 0.4037, 0.3695, 0.4987], ["O", "2i", 0.4, 0.8565, 0.5922], ["O", "2i", 0.4185, 0.8254, 0.2121], ["O", "2i", 0.4251, 0.8234, 0.9877], ["O", "2i", 0.4436, 0.8158, 0.8126], ["O", "2i", 0.4349, 0.4369, 0.8987], ["O", "2i", 0.4499, 0.8258, 0.3956], ["O", "2i", 0.4436, 0.4387, 0.3064]], "relaxed_in": "r²SCAN", "starting_structure": "a calculated one from the Materials Project"}, "ground_state": {"method": "r²SCAN", "program": "our DFT code", "energy_above_hull_meV_per_atom": 30, "magnetic_order": "none"}, "run_times": {"this_property": ["Our DFT code, r²SCAN single point with density of states (56 atoms, 48 k-points, 243-point k-mesh for the density of states): 6.3 min on 16 vCPUs (AMD EPYC)."]}}